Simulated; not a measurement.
{"series": "dissociative adsorption, as the site changes (reaction: NH₂N(CH₃)₂(g) → NH₂* + N(CH₃)₂*; crystal: GaN; face: (10-10); cover of the other sites: none)", "what_changes": "the site", "about": "These values are gathered from the members' own records, and the series may have further members that aren't given here. A pair of members is compared in the methods that have both. The methods disagree on it if two put it in opposite orders, each by more than any stated margin, and it's otherwise too close to tell if one is within that margin. Signs are counted likewise. A percentage is null where the mean size is within the margin. Agreement between methods doesn't show that they're right.", "quantities": [{"quantity": "the adsorption energy, in eV", "methods_and_checks": ["Plane-wave PAW DFT on slabs in the DFT code, with no zero-point terms. A learned potential proposed the structures, r²SCAN+rVV10 converged them, and any other method is a single point on those. This sort of step missed our check against measurements. Against 3 measured activation energies of hydrides' and HCl's sticking on Si(001) and Ge(001), with zero-point terms added and the lowest of our mechanisms for each, r²SCAN+rVV10 was off by 0.33 eV on average (98% of their mean size), and too low in each. On the same structures the error was 0.26 eV (77%) in HSE06-D3(BJ), 0.21 eV (62%) in rev-vdW-DF2, 0.19 eV (57%) in RPBE. An apparent activation energy of sticking is only a rough measure of the saddle's energy from the gas. RPBE has no dispersion term, so can put a state that dispersion binds, as it does a large adsorbed molecule, far too high. The methods' agreement is therefore also counted without it."], "members": [{"member": "at two bonded surface atoms (bare Ga and bare N)", "note": "Its own record lists a doubt.", "r²SCAN+rVV10": -2.32, "HSE06-D3(BJ)": -2.29, "rev-vdW-DF2": -2.1, "RPBE": -1.05}, {"member": "at two top atoms that face each other across a trough (bare Ga and bare N)", "note": "In its lowest product a fragment is also bonded to a further atom of the surface, and other members may have missed such a form. Its reaction energy is for the product in which NH₂ goes to the Ga atom and N(CH₃)₂ to the N atom, and its other values are for a path on which NH₂ goes to the N atom and N(CH₃)₂ to the Ga atom.", "r²SCAN+rVV10": -2.32, "HSE06-D3(BJ)": -2.29, "rev-vdW-DF2": -2.1, "RPBE": -1.05, "ωB97M-V": -2.34}], "agreement": {"margin": 0.03, "all methods but RPBE": {"on_each_member's_sign": {"agree": 2, "disagree": 0}, "on_each_pair's_order": {"agree": 0, "disagree": 0, "too_close_to_tell": 1}}, "all methods": {"on_each_member's_sign": {"agree": 2, "disagree": 0}, "on_each_pair's_order": {"agree": 0, "disagree": 0, "too_close_to_tell": 1}}, "HSE06-D3(BJ) against r²SCAN+rVV10": {"on_each_member's_sign": {"agree": 2, "disagree": 0}, "on_each_pair's_order": {"agree": 0, "disagree": 0, "too_close_to_tell": 1}, "mean_difference": 0.03, "mean_absolute_difference_as_percent_of_the_mean_size": 1.3, "mean_absolute_difference_in_changes_between_members_as_percent_of_their_mean_size": null}, "rev-vdW-DF2 against r²SCAN+rVV10": {"on_each_member's_sign": {"agree": 2, "disagree": 0}, "on_each_pair's_order": {"agree": 0, "disagree": 0, "too_close_to_tell": 1}, "mean_difference": 0.22, "mean_absolute_difference_as_percent_of_the_mean_size": 9.5, "mean_absolute_difference_in_changes_between_members_as_percent_of_their_mean_size": null}, "RPBE against r²SCAN+rVV10": {"on_each_member's_sign": {"agree": 2, "disagree": 0}, "on_each_pair's_order": {"agree": 0, "disagree": 0, "too_close_to_tell": 1}, "mean_difference": 1.27, "mean_absolute_difference_as_percent_of_the_mean_size": 54.7, "mean_absolute_difference_in_changes_between_members_as_percent_of_their_mean_size": null}}}, {"quantity": "the reaction energy, in eV", "methods_and_checks": ["Plane-wave PAW DFT on slabs in the DFT code, with no zero-point terms. A learned potential proposed the structures, r²SCAN+rVV10 converged them, and any other method is a single point on those. This sort of step missed our check against measurements. Against 3 measured activation energies of hydrides' and HCl's sticking on Si(001) and Ge(001), with zero-point terms added and the lowest of our mechanisms for each, r²SCAN+rVV10 was off by 0.33 eV on average (98% of their mean size), and too low in each. On the same structures the error was 0.26 eV (77%) in HSE06-D3(BJ), 0.21 eV (62%) in rev-vdW-DF2, 0.19 eV (57%) in RPBE. An apparent activation energy of sticking is only a rough measure of the saddle's energy from the gas. RPBE has no dispersion term, so can put a state that dispersion binds, as it does a large adsorbed molecule, far too high. The methods' agreement is therefore also counted without it."], "members": [{"member": "at two bonded surface atoms (bare Ga and bare N)", "note": "Its own record lists a doubt.", "r²SCAN+rVV10": -2.19, "HSE06-D3(BJ)": -2.21, "rev-vdW-DF2": -2.0, "RPBE": -1.09}, {"member": "at two top atoms that face each other across a trough (bare Ga and bare N)", "note": "In its lowest product a fragment is also bonded to a further atom of the surface, and other members may have missed such a form. Its reaction energy is for the product in which NH₂ goes to the Ga atom and N(CH₃)₂ to the N atom, and its other values are for a path on which NH₂ goes to the N atom and N(CH₃)₂ to the Ga atom.", "r²SCAN+rVV10": -1.68, "HSE06-D3(BJ)": -1.63, "rev-vdW-DF2": -1.51, "RPBE": -0.41, "ωB97M-V": -1.65}], "agreement": {"margin": 0.03, "all methods but RPBE": {"on_each_member's_sign": {"agree": 2, "disagree": 0}, "on_each_pair's_order": {"agree": 1, "disagree": 0}}, "all methods": {"on_each_member's_sign": {"agree": 2, "disagree": 0}, "on_each_pair's_order": {"agree": 1, "disagree": 0}}, "HSE06-D3(BJ) against r²SCAN+rVV10": {"on_each_member's_sign": {"agree": 2, "disagree": 0}, "on_each_pair's_order": {"agree": 1, "disagree": 0}, "mean_difference": 0.015, "mean_absolute_difference_as_percent_of_the_mean_size": 1.8, "mean_absolute_difference_in_changes_between_members_as_percent_of_their_mean_size": 13.7}, "rev-vdW-DF2 against r²SCAN+rVV10": {"on_each_member's_sign": {"agree": 2, "disagree": 0}, "on_each_pair's_order": {"agree": 1, "disagree": 0}, "mean_difference": 0.18, "mean_absolute_difference_as_percent_of_the_mean_size": 9.3, "mean_absolute_difference_in_changes_between_members_as_percent_of_their_mean_size": 3.9}, "RPBE against r²SCAN+rVV10": {"on_each_member's_sign": {"agree": 2, "disagree": 0}, "on_each_pair's_order": {"agree": 1, "disagree": 0}, "mean_difference": 1.19, "mean_absolute_difference_as_percent_of_the_mean_size": 61.2, "mean_absolute_difference_in_changes_between_members_as_percent_of_their_mean_size": 33.3}}}]}